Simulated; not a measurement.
{"formula": "Co4Rh3", "space_group": "I4/mmm", "property": "orbital make-up of the electronic states", "method": {"name": "r²SCAN, with Löwdin's projections of the states", "program": "our DFT code", "known_error": "In our tests on 61 crystals, our DFT code and VASP agreed within 0.05 eV on a centre and 1 point on a share nine times in ten, but another choice of orbitals often changes a share by 10 to 60% of itself, and typically moves a centre by 0.1 eV, or by 0.3 for an early metal's d and 0.7 for a metal's p."}, "notes": ["Our DFT code projects the states on free atoms' orbitals, made orthogonal by Löwdin's method, and our own script averages over energy, so counts and shares are approximate.", "A shell's centre is the mean energy of the middle 80% of its filled states, over all its element's atoms, and its marks are the means around their 10% and 90% points. Its count includes its share of the bonds, so a formally empty shell has one too.", "Energies are from the Fermi level, and states are counted down to −12 eV. A shell may have gaps between its marks, so its centre is a mean and needn't be a level. Weight in a distant band can pull a mark far out, and the centre too.", "Densities of states are of both spins, and are converged to about 5%, except beside narrow peaks and in dips. Those at the Fermi level are averaged over about 0.1 eV, so beside a steep edge they take in its tail.", "The rest of the states lies in shells that aren't named, such as most elements' outer s, or in no orbital, as between the atoms. Most metals' empty p shells aren't projected on, so their neighbours' counts and shares take in part of that weight.", "The remaining notes are on the crystal's structure and ground state.", "r²SCAN puts the magnetic metals Cr, Fe and Co too low in energy beside many of their compounds, so one that has been made can seem unstable, most of all where that element is among its competing phases.", "r²SCAN can give a metal moments that are too large, or that the real one lacks, and can choose the wrong order."], "caution": "The crystal's structure or ground state is in some doubt; see the notes after the results.", "structure": {"cell": {"a": 2.632, "c": 24.945}, "sites": [["Co", "4e", 0, 0, 0.1378], ["Co", "4e", 0, 0, 0.4273], ["Rh", "2a", 0, 0, 0], ["Rh", "4e", 0, 0, 0.2905]], "relaxed_in": "r²SCAN", "starting_structure": "a calculated one from the Alexandria database"}, "values": {"filled_shells": {"Co 3d": {"electrons_per_atom": 7.7, "centre_eV": -2.88, "lower_mark_eV": -5.0, "upper_mark_eV": -0.8}, "Rh 4d": {"electrons_per_atom": 8.3, "centre_eV": -3.0, "lower_mark_eV": -5.4, "upper_mark_eV": -0.7}}, "states_at_the_fermi_level_per_eV_per_atom": 0.92, "mean_states_per_eV_per_atom_in_ranges_from_the_fermi_level": {"−1.5 to 0 eV": 1.27, "−0.3 to 0 eV": 1.07, "0 to 0.3 eV": 0.93, "0 to 1.5 eV": 1.11}, "shares_at_the_fermi_level_percent": {"Co 3d": 49, "Rh 4d": 42, "the rest": 9}, "states_at_the_fermi_level_per_eV_per_atom_of_its_element": {"Co 3d": 0.79, "Rh 4d": 0.9}}, "ground_state": {"method": "r²SCAN", "program": "our DFT code", "energy_above_hull_meV_per_atom": 66, "magnetic_order": "ferromagnetic"}, "notes_on_the_results": {"notes": ["Within 1.5 eV of the Fermi level the density of states, per eV and atom and averaged over about 0.1 eV, is highest (1.56) at +1.10 eV. Within 1.5 eV of the Fermi level it is lowest (0.72) at the upper end of that range.", "The remaining notes are on the crystal's structure and ground state.", "The ground state leaves out spin–orbit coupling, which is strong on Rh, and can change or remove the moments, and with them the order and any gap."]}, "run_times": {"this_property": ["Our DFT code, r²SCAN single point with density of states (7 atoms, 13×13×13 k-mesh, 25×25×25 k-mesh for the density of states, spin-polarised): 66 s on 16 vCPUs (AMD EPYC)."]}}